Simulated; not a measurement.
{"material": "amorphous Al₁O₁.₂₉N₀.₁₄ on monolayer MoSe₂", "family": "amorphous insulators on monolayer channels", "design": {"channel": "MoSe2", "host": "Al", "guest": null, "share": 0.4, "nitrogen": 0.1}, "what": "one periodic stack of amorphous Al₁O₁.₂₉N₀.₁₄ and monolayer MoSe₂, with two interfaces", "formula": "Al61Mo12H8N9O82Se24", "method": "A stack is periodic, with one perfect trigonal prismatic sheet of 12 formula units between the two faces of a film of the insulator. The film was melted and quenched alone by the learned potential PET-MAD, with every mass set to 25 u, and four hydrogens on each face, which extra anions balance (two H₂O in an oxide). Restraints kept it within 21 Å, the anions apart, and each hydrogen on an anion near its face. That potential, with D3's dispersion, laid the sheet on the film and set the stack's height. Then r²SCAN+rVV10 relaxed its atoms for up to about eight steps at Γ, and r²SCAN at one other k-point lined up the sheet and the film's middle by the potentials at their atoms. The insulator's edges are medians over 6 cells of the glass alone, which PET-MAD quenched and r²SCAN relaxed. They are from PBE0 with 1/ε∞ of exact exchange, in one snapshot of PET-MAD's zero-point and 300 K vibrations. The sheet is cut from the 2H crystal, as r²SCAN+rVV10 relaxes that. Its edges are the free sheet's in HSE06, each moved as spin–orbit coupling moves r²SCAN's. The code is our DFT code, but for the crystal, the spin–orbit shifts and the glass's ε∞, which are VASP's.", "check_against_measurements": {"summary": "This method failed its check, against 20 barriers for holes by photoemission on MoS₂ and WS₂ of one or more layers. A change of insulator was 1.31 eV off (root mean square), where 0.5 was allowed and predicting no change gives 1.28. The values were 1.0 eV off, and the worst, one each of TiO₂ and ZnO, 2.5 eV. Three changes of channel on silica were 0.95 eV off, against 0.57. Six conduction edges by internal photoemission were from 0.4 eV too low to 1.4 eV too high. These figures are from before hydrogen was tethered to the anions in the melt. The channel's gap, which the barrier for electrons subtracts, is unchecked, as are the density, the permittivity and the bonds.", "properties": {}}, "caveats": ["The barriers rest on the dipoles of the film's faces, which the potential and the assumed amount of hydrogen set, and the standard errors leave that out. The potential feels no long-range field, and nothing keeps a film unpolarised. So a stack's barriers are for the film's middle, between faces whose own can differ by 2 eV. An insulator that is grown on a sheet may meet it quite differently, and its screening of the sheet's gap isn't included.", "A stack has a gap if r²SCAN gives it over 0.3 eV at its one k-point. The others are averaged in, and the mean is unsound if they are the majority.", "By our own rule, a cell is partly crystallised if its cations' strongest Bragg peak is over half a perfect crystal's. Glassy ones have 0.15 to 0.4 of it, and some lie between.", "The hybrid's gaps of these glasses can miss those of real films by about 2 eV either way. Silica's is 9.9 eV against a measured 8.9 (Afanas'ev and Stesmans, 2000).", "The quick quench leaves defects in some films, such as molecules of water, or silicon with under four anions."], "this_stack": {"electron_barrier_ev": 1.806, "hole_barrier_ev": 2.877, "r2scan_gap_at_one_k_point_ev": 1.456}, "mean_of_all_stacks": {"electron_barrier_ev": 1.577, "hole_barrier_ev": 3.103, "percent_with_a_gap": 100.0}, "partly_crystallised": false, "strongest_bragg_peak_of_the_cations": 0.201, "closest_pair_across_without_hydrogen": {"atoms": "Se–O", "angstrom": 3.05}, "hydrogens_on_no_anion": 0, "oxygens_with_two_or_more_hydrogens": 0, "quench_ps": 14.7, "structure_from_learned_potential": {"lattice_angstrom": [[11.46, 0.0, 0.0], [-5.73, 9.924, 0.0], [0.0, 0.0, 27.398]], "sites_fractional": [["Mo", 0.1545, 0.6589, 0.0665], ["Se", 0.8228, 0.3268, 0.0058], ["Se", 0.8203, 0.3257, 0.1268], ["Mo", 0.3188, 0.991, 0.0656], ["Se", 0.9884, 0.6599, 0.0061], ["Se", 0.9879, 0.659, 0.1268], ["Mo", 0.1544, 0.1593, 0.0673], ["Se", 0.8218, 0.8269, 0.0063], ["Se", 0.8214, 0.8265, 0.1269], ["Mo", 0.322, 0.494, 0.0675], ["Se", 0.9886, 0.1596, 0.0069], ["Se", 0.9877, 0.1598, 0.1275], ["Mo", 0.4881, 0.8262, 0.0663], ["Se", 0.1553, 0.4921, 0.0066], ["Se", 0.1545, 0.4933, 0.1275], ["Mo", 0.4884, 0.3272, 0.0665], ["Se", 0.1529, 0.9934, 0.006], ["Se", 0.1547, 0.9923, 0.1271], ["Mo", 0.6547, 0.6601, 0.0666], ["Se", 0.3209, 0.3271, 0.0077], ["Se", 0.3223, 0.3268, 0.1279], ["Mo", 0.8215, 0.9932, 0.0668], ["Se", 0.4876, 0.659, 0.0062], ["Se", 0.489, 0.6614, 0.1273], ["Mo", 0.6554, 0.1597, 0.0657], ["Se", 0.3206, 0.8249, 0.0057], ["Se", 0.3212, 0.8263, 0.1263], ["Mo", 0.8216, 0.4929, 0.0664], ["Se", 0.4873, 0.16, 0.0057], ["Se", 0.4858, 0.1566, 0.1248], ["Mo", 0.9881, 0.8261, 0.0667], ["Se", 0.6549, 0.4937, 0.0061], ["Se", 0.6551, 0.4936, 0.1267], ["Mo", 0.9881, 0.3263, 0.0669], ["Se", 0.6555, 0.9927, 0.0058], ["Se", 0.6541, 0.9936, 0.1266], ["O", 0.0423, 0.1993, 0.63], ["O", 0.65, 0.1291, 0.4936], ["O", 0.6385, 0.8707, 0.3925], ["Al", 0.5005, 0.2818, 0.2726], ["Al", 0.1456, 0.5545, 0.7588], ["O", 0.8184, 0.341, 0.6767], ["N", 0.5662, 0.9566, 0.7331], ["Al", 0.6816, 0.5531, 0.3309], ["O", 0.1763, 0.9168, 0.4378], ["Al", 0.2111, 0.2949, 0.7809], ["Al", 0.1119, 0.1292, 0.8587], ["Al", 0.1214, 0.0019, 0.4737], ["O", 0.935, 0.8171, 0.5991], ["O", 0.4998, 0.3448, 0.6897], ["Al", 0.247, 0.0906, 0.3198], ["O", 0.4484, 0.9666, 0.8162], ["Al", 0.0923, 0.6276, 0.654], ["N", 0.5601, 0.6178, 0.7264], ["O", 0.7728, 0.767, 0.6775], ["O", 0.5301, 0.4402, 0.2963], ["O", 0.4919, 0.5151, 0.5183], ["O", 0.5245, 0.7822, 0.6471], ["Al", 0.1626, 0.8052, 0.7452], ["O", 0.5183, 0.5459, 0.6209], ["Al", 0.7253, 0.2772, 0.3421], ["O", 0.1774, 0.0061, 0.5369], ["O", 0.667, 0.6739, 0.4603], ["Al", 0.3166, 0.1801, 0.5418], ["O", 0.4459, 0.3631, 0.8971], ["O", 0.6088, 0.6285, 0.3659], ["O", 0.653, 0.0936, 0.3525], ["O", 0.654, 0.8776, 0.5076], ["Al", 0.8963, 0.6144, 0.7431], ["Al", 0.0609, 0.6178, 0.3838], ["O", 0.1904, 0.6767, 0.4279], ["O", 0.3622, 0.1897, 0.478], ["O", 0.1084, 0.3802, 0.4389], ["O", 0.1417, 0.5602, 0.5105], ["O", 0.7539, 0.135, 0.8016], ["O", 0.7314, 0.4751, 0.7317], ["Al", 0.7294, 0.7548, 0.7406], ["O", 0.5736, 0.1976, 0.7435], ["Al", 0.2298, 0.56, 0.4567], ["Al", 0.9283, 0.2284, 0.7909], ["Al", 0.0026, 0.3317, 0.3831], ["Al", 0.5849, 0.1171, 0.7978], ["N", 0.1176, 0.1352, 0.4347], ["Al", 0.3001, 0.2377, 0.4264], ["N", 0.9351, 0.1784, 0.5235], ["Al", 0.5189, 0.3924, 0.6273], ["Al", 0.9454, 0.8882, 0.7953], ["O", 0.8719, 0.3998, 0.493], ["O", 0.1903, 0.2453, 0.5247], ["Al", 0.838, 0.9881, 0.4987], ["O", 0.8081, 0.9168, 0.7665], ["Al", 0.0312, 0.1352, 0.6866], ["O", 0.6447, 0.3828, 0.4721], ["O", 0.2706, 0.2121, 0.8224], ["O", 0.2843, 0.4821, 0.262], ["Al", 0.2485, 0.5449, 0.3156], ["O", 0.8407, 0.7181, 0.7736], ["O", 0.8812, 0.8611, 0.3826], ["O", 0.0959, 0.506, 0.6945], ["O", 0.1855, 0.1981, 0.7271], ["O", 0.393, 0.6597, 0.3487], ["O", 0.9973, 0.5084, 0.6035], ["O", 0.5541, 0.2368, 0.8387], ["Al", 0.7564, 0.0515, 0.3871], ["Al", 0.4444, 0.8386, 0.7797], ["O", 0.399, 0.8936, 0.3888], ["O", 0.4781, 0.1683, 0.548], ["Al", 0.9505, 0.3424, 0.7079], ["Al", 0.5713, 0.465, 0.7363], ["O", 0.8279, 0.3537, 0.2934], ["O", 0.9342, 0.5712, 0.428], ["O", 0.4223, 0.6703, 0.5532], ["Al", 0.7132, 0.7658, 0.404], ["O", 0.5157, 0.955, 0.5769], ["Al", 0.3459, 0.3908, 0.2911], ["O", 0.4006, 0.8881, 0.485], ["Al", 0.531, 0.6868, 0.4982], ["Al", 0.0868, 0.2534, 0.5722], ["Al", 0.4823, 0.0431, 0.7071], ["Al", 0.2847, 0.8572, 0.4403], ["Al", 0.9439, 0.8164, 0.6598], ["O", 0.7494, 0.2423, 0.5795], ["O", 0.1602, 0.1868, 0.9167], ["O", 0.6799, 0.408, 0.6249], ["O", 0.3801, 0.315, 0.5869], ["O", 0.9896, 0.9661, 0.8498], ["Al", 0.8221, 0.3912, 0.6148], ["Al", 0.993, 0.0457, 0.3858], ["O", 0.3339, 0.1828, 0.3708], ["Al", 0.8133, 0.2406, 0.5203], ["Al", 0.429, 0.783, 0.6007], ["O", 0.2862, 0.4112, 0.3487], ["Al", 0.4384, 0.5749, 0.7771], ["O", 0.278, 0.736, 0.75], ["Al", 0.0143, 0.8487, 0.5458], ["O", 0.4782, 0.4333, 0.7921], ["Al", 0.1984, 0.8185, 0.3002], ["O", 0.4753, 0.7189, 0.8062], ["O", 0.321, 0.2234, 0.2748], ["O", 0.5448, 0.1437, 0.6533], ["N", 0.4112, 0.6393, 0.4429], ["O", 0.2311, 0.689, 0.2818], ["Al", 0.5706, 0.489, 0.4678], ["O", 0.2582, 0.4686, 0.771], ["Al", 0.0753, 0.2335, 0.4767], ["Al", 0.4275, 0.535, 0.3862], ["N", 0.0418, 0.6411, 0.7805], ["O", 0.9472, 0.9194, 0.5003], ["O", 0.8378, 0.3126, 0.3957], ["Al", 0.4431, 0.3097, 0.8383], ["Al", 0.3922, 0.4885, 0.5716], ["Al", 0.1867, 0.0413, 0.7224], ["Al", 0.9677, 0.819, 0.3321], ["O", 0.8304, 0.6761, 0.3086], ["Al", 0.1617, 0.556, 0.5733], ["O", 0.5965, 0.2784, 0.2265], ["Al", 0.5518, 0.9559, 0.5131], ["O", 0.9359, 0.16, 0.3615], ["O", 0.0139, 0.7101, 0.522], ["N", 0.0199, 0.7156, 0.6897], ["Al", 0.4584, 0.7785, 0.395], ["O", 0.2997, 0.9773, 0.7136], ["O", 0.0816, 0.7521, 0.3488], ["Al", 0.5673, 0.1277, 0.5911], ["O", 0.5444, 0.2199, 0.3247], ["O", 0.847, 0.0401, 0.4375], ["Al", 0.788, 0.4108, 0.4344], ["O", 0.1027, 0.9203, 0.7687], ["Al", 0.6478, 0.3118, 0.6914], ["Al", 0.7424, 0.0257, 0.7466], ["Al", 0.5138, 0.3025, 0.382], ["O", 0.9882, 0.3923, 0.7718], ["O", 0.0911, 0.4936, 0.353], ["Al", 0.5896, 0.6834, 0.6617], ["O", 0.0839, 0.8481, 0.266], ["Al", 0.5263, 0.1959, 0.4819], ["N", 0.453, 0.4044, 0.4176], ["O", 0.0756, 0.0067, 0.3343], ["O", 0.3233, 0.9856, 0.3146], ["O", 0.0433, 0.9852, 0.6828], ["O", 0.5252, 0.1698, 0.4148], ["Al", 0.9989, 0.5779, 0.4906], ["N", 0.9136, 0.1672, 0.7233], ["O", 0.062, 0.2252, 0.8189], ["O", 0.2108, 0.4346, 0.5808], ["Al", 0.4768, 0.0545, 0.3603], ["O", 0.6952, 0.4249, 0.3724], ["O", 0.2436, 0.6973, 0.614], ["H", 0.5811, 0.2871, 0.1927], ["H", 0.7887, 0.3358, 0.2613], ["H", 0.0209, 0.7821, 0.2435], ["H", 0.2668, 0.688, 0.2499], ["H", 0.2532, 0.2577, 0.9191], ["H", 0.5534, 0.211, 0.8724], ["H", 0.0312, 0.6384, 0.8174], ["H", 0.5229, 0.4213, 0.9165]]}, "structure_after_r2scan": {"lattice_angstrom": [[11.46, 0.0, 0.0], [-5.73, 9.924, 0.0], [0.0, 0.0, 27.398]], "sites_fractional": [["Mo", 0.1258, 0.6575, 0.074], ["Se", 0.793, 0.3247, 0.0131], ["Se", 0.7938, 0.3242, 0.1339], ["Mo", 0.2907, 0.9902, 0.0732], ["Se", 0.9597, 0.6584, 0.0133], ["Se", 0.9594, 0.6583, 0.1346], ["Mo", 0.126, 0.1581, 0.0739], ["Se", 0.7924, 0.8255, 0.0132], ["Se", 0.793, 0.8259, 0.1347], ["Mo", 0.2934, 0.4924, 0.0746], ["Se", 0.96, 0.158, 0.013], ["Se", 0.9597, 0.1585, 0.1346], ["Mo", 0.4595, 0.8251, 0.0741], ["Se", 0.1272, 0.4916, 0.0133], ["Se", 0.1258, 0.4913, 0.135], ["Mo", 0.4587, 0.3241, 0.0739], ["Se", 0.1246, 0.9916, 0.0127], ["Se", 0.1257, 0.9913, 0.1345], ["Mo", 0.626, 0.6595, 0.0741], ["Se", 0.293, 0.3261, 0.0142], ["Se", 0.2929, 0.3247, 0.1351], ["Mo", 0.7929, 0.9923, 0.074], ["Se", 0.4592, 0.6585, 0.0134], ["Se", 0.4598, 0.6594, 0.1352], ["Mo", 0.6252, 0.1579, 0.0737], ["Se", 0.2923, 0.8237, 0.0131], ["Se", 0.292, 0.8247, 0.1345], ["Mo", 0.7933, 0.4916, 0.0737], ["Se", 0.4582, 0.1578, 0.0127], ["Se", 0.456, 0.1549, 0.1336], ["Mo", 0.9591, 0.825, 0.0739], ["Se", 0.6258, 0.492, 0.0135], ["Se", 0.626, 0.4924, 0.134], ["Mo", 0.9603, 0.3248, 0.0737], ["Se", 0.6259, 0.9915, 0.0132], ["Se", 0.6261, 0.9925, 0.1346], ["O", 0.0505, 0.2001, 0.6289], ["O", 0.6562, 0.1287, 0.4917], ["O", 0.6449, 0.87, 0.3906], ["Al", 0.5093, 0.2838, 0.2707], ["Al", 0.151, 0.5544, 0.7577], ["O", 0.8235, 0.3392, 0.6751], ["N", 0.5714, 0.9565, 0.7313], ["Al", 0.6883, 0.5538, 0.3292], ["O", 0.1838, 0.9179, 0.4357], ["Al", 0.214, 0.2939, 0.7808], ["Al", 0.1145, 0.129, 0.8589], ["Al", 0.1302, 0.0034, 0.472], ["O", 0.9436, 0.8197, 0.5975], ["O", 0.5055, 0.3449, 0.688], ["Al", 0.2545, 0.0901, 0.3172], ["O", 0.4526, 0.9663, 0.8146], ["Al", 0.0978, 0.6271, 0.6525], ["N", 0.5644, 0.617, 0.7251], ["O", 0.7775, 0.7644, 0.6758], ["O", 0.5358, 0.4401, 0.2955], ["O", 0.4977, 0.5144, 0.5162], ["O", 0.5298, 0.7804, 0.6449], ["Al", 0.1681, 0.8048, 0.7443], ["O", 0.5235, 0.5445, 0.6191], ["Al", 0.7326, 0.2756, 0.3401], ["O", 0.1847, 0.005, 0.5354], ["O", 0.674, 0.6737, 0.4584], ["Al", 0.3232, 0.1794, 0.5398], ["O", 0.4518, 0.361, 0.8973], ["O", 0.6159, 0.6293, 0.3642], ["O", 0.6601, 0.0926, 0.3509], ["O", 0.6604, 0.8774, 0.5058], ["Al", 0.9017, 0.6139, 0.7417], ["Al", 0.067, 0.6174, 0.3816], ["O", 0.1972, 0.6765, 0.4254], ["O", 0.3681, 0.1888, 0.4758], ["O", 0.1141, 0.3799, 0.4368], ["O", 0.1476, 0.5608, 0.5084], ["O", 0.7576, 0.1344, 0.8002], ["O", 0.7361, 0.4745, 0.7301], ["Al", 0.7348, 0.7541, 0.739], ["O", 0.5784, 0.197, 0.7419], ["Al", 0.2365, 0.5603, 0.4547], ["Al", 0.932, 0.2282, 0.7899], ["Al", 0.0095, 0.3314, 0.3804], ["Al", 0.5891, 0.1174, 0.7966], ["N", 0.125, 0.1354, 0.4324], ["Al", 0.3076, 0.2381, 0.4239], ["N", 0.9411, 0.1769, 0.522], ["Al", 0.5243, 0.3913, 0.6256], ["Al", 0.9503, 0.888, 0.7941], ["O", 0.8782, 0.399, 0.4912], ["O", 0.1952, 0.2426, 0.5227], ["Al", 0.8445, 0.988, 0.4969], ["O", 0.8129, 0.9163, 0.765], ["Al", 0.0361, 0.1348, 0.6857], ["O", 0.6517, 0.3827, 0.4697], ["O", 0.2744, 0.2139, 0.823], ["O", 0.2907, 0.4811, 0.26], ["Al", 0.2555, 0.5455, 0.3131], ["O", 0.8463, 0.718, 0.7722], ["O", 0.8881, 0.8611, 0.3801], ["O", 0.1017, 0.5058, 0.6929], ["O", 0.1894, 0.1966, 0.727], ["O", 0.3997, 0.6594, 0.3465], ["O", 0.0027, 0.5068, 0.6018], ["O", 0.559, 0.2378, 0.837], ["Al", 0.7634, 0.0501, 0.3851], ["Al", 0.4496, 0.8387, 0.7781], ["O", 0.4049, 0.8927, 0.3863], ["O", 0.4848, 0.1679, 0.5458], ["Al", 0.9566, 0.3421, 0.7065], ["Al", 0.5757, 0.4641, 0.7352], ["O", 0.8411, 0.3481, 0.2925], ["O", 0.9406, 0.5705, 0.4261], ["O", 0.4288, 0.6699, 0.5512], ["Al", 0.7207, 0.7661, 0.4022], ["O", 0.5212, 0.9544, 0.5747], ["Al", 0.3514, 0.3892, 0.289], ["O", 0.4071, 0.8865, 0.4823], ["Al", 0.5369, 0.6863, 0.4961], ["Al", 0.0928, 0.252, 0.5705], ["Al", 0.4873, 0.0426, 0.7055], ["Al", 0.2907, 0.8566, 0.4379], ["Al", 0.9496, 0.8158, 0.6583], ["O", 0.7545, 0.241, 0.5778], ["O", 0.1569, 0.1847, 0.9176], ["O", 0.6858, 0.4077, 0.6232], ["O", 0.3858, 0.3138, 0.585], ["O", 0.9949, 0.9653, 0.8487], ["Al", 0.8274, 0.3899, 0.6134], ["Al", 0.0004, 0.0454, 0.3835], ["O", 0.3415, 0.1835, 0.368], ["Al", 0.8195, 0.2398, 0.5187], ["Al", 0.4346, 0.7826, 0.5986], ["O", 0.2923, 0.4105, 0.3467], ["Al", 0.4434, 0.5752, 0.7762], ["O", 0.2834, 0.7357, 0.7486], ["Al", 0.0209, 0.8491, 0.5439], ["O", 0.4846, 0.4341, 0.7916], ["Al", 0.2062, 0.8184, 0.2977], ["O", 0.48, 0.7193, 0.8051], ["O", 0.3295, 0.2231, 0.2723], ["O", 0.5496, 0.1431, 0.6514], ["N", 0.4179, 0.6386, 0.4405], ["O", 0.2393, 0.6895, 0.2794], ["Al", 0.5779, 0.4892, 0.466], ["O", 0.263, 0.4682, 0.7705], ["Al", 0.0807, 0.2326, 0.4746], ["Al", 0.4344, 0.5348, 0.3841], ["N", 0.0468, 0.6403, 0.7791], ["O", 0.9551, 0.9208, 0.4983], ["O", 0.8453, 0.3126, 0.3937], ["Al", 0.4473, 0.3102, 0.8381], ["Al", 0.3985, 0.4883, 0.5698], ["Al", 0.1912, 0.0402, 0.7214], ["Al", 0.9756, 0.8193, 0.3292], ["O", 0.8373, 0.6758, 0.3068], ["Al", 0.1673, 0.5554, 0.5714], ["O", 0.6149, 0.2957, 0.2253], ["Al", 0.5577, 0.9553, 0.5109], ["O", 0.9422, 0.159, 0.3593], ["O", 0.0184, 0.7095, 0.5199], ["N", 0.0251, 0.7149, 0.6882], ["Al", 0.4648, 0.778, 0.3928], ["O", 0.3047, 0.9774, 0.712], ["O", 0.0898, 0.7525, 0.3466], ["Al", 0.573, 0.127, 0.5894], ["O", 0.5525, 0.2189, 0.3219], ["O", 0.8538, 0.0405, 0.4358], ["Al", 0.7948, 0.4096, 0.4325], ["O", 0.108, 0.9197, 0.7677], ["Al", 0.6533, 0.3118, 0.69], ["Al", 0.7469, 0.025, 0.7452], ["Al", 0.5211, 0.3028, 0.3793], ["O", 0.9937, 0.3918, 0.7702], ["O", 0.0981, 0.494, 0.3508], ["Al", 0.5944, 0.6818, 0.6602], ["O", 0.0911, 0.8504, 0.2648], ["Al", 0.533, 0.196, 0.4797], ["N", 0.461, 0.4044, 0.4153], ["O", 0.0834, 0.0073, 0.3322], ["O", 0.3313, 0.9855, 0.3123], ["O", 0.0479, 0.9844, 0.6817], ["O", 0.5331, 0.1709, 0.4124], ["Al", 0.0038, 0.5771, 0.489], ["N", 0.9179, 0.1667, 0.7223], ["O", 0.0647, 0.2245, 0.8185], ["O", 0.2168, 0.4338, 0.5785], ["Al", 0.4841, 0.0541, 0.3582], ["O", 0.7027, 0.4246, 0.3696], ["O", 0.2493, 0.6965, 0.6121], ["H", 0.6402, 0.3632, 0.2005], ["H", 0.8043, 0.3341, 0.2601], ["H", 0.0359, 0.7967, 0.238], ["H", 0.2696, 0.6864, 0.2467], ["H", 0.2497, 0.2551, 0.9213], ["H", 0.5638, 0.217, 0.8709], ["H", 0.0346, 0.6373, 0.8159], ["H", 0.5282, 0.4239, 0.916]]}, "definitions": "The barrier for holes is the channel's valence edge less the insulator's, and that for electrons is the insulator's conduction edge less the channel's. By our own rule, the glass's valence edge passes over one filled level for every 20 anions, which in oxides usually puts it 0.2 to 0.7 eV under the highest, and with nitrogen can put it further. Its conduction edge passes over up to as many empty levels that are spread over fewer than ten atoms.", "run_times": ["r²SCAN and HSE06 on the channel in our DFT code, 2 runs (3 to 12 atoms): 10 to 58 s each on 16 vCPUs (AMD EPYC).", "melt, quench and vibrations of the glass with PET-MAD, 6 runs (124 atoms): 1,336 to 3,092 s each on 4 vCPUs (AMD EPYC, Intel Xeon).", "r²SCAN relaxation of the glass in our DFT code, 6 runs (124 atoms): 96 to 401 s each on 16 vCPUs (AMD EPYC, Intel Xeon).", "levels of the glass in our DFT code, once with HSE06 and twice with dielectric-dependent PBE0, 6 runs (124 atoms): 102 to 258 s each on 16 vCPUs (AMD EPYC, Intel Xeon).", "melt and quench of the film with PET-MAD, 16 runs (160 atoms): 1,714 to 3,637 s each on 4 vCPUs (AMD EPYC).", "relaxation of the sheet on the film with PET-MAD and D3, 16 runs (196 atoms): 605 to 812 s each on 4 vCPUs (AMD EPYC).", "r²SCAN+rVV10 relaxation of the stack in our DFT code, 16 runs (196 atoms): 85 to 133 s each on 16 vCPUs (AMD EPYC, Intel Xeon)."]}